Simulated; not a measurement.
{"reaction": "AlH2(NMe2) → AlH2 + NMe2", "what": "Loss of NMe2 from (dimethylamido)dihydridoaluminium as a radical, in the gas", "ligands": {"NMe2": "dimethylamido"}, "about": "Each species is calculated as one uncharged molecule in vacuum, in its lowest form found, whatever its form in a real solid, liquid or vapour. Molecules are chosen to fill series, and some have never been made.", "series": ["Loss of NMe2 from MH2(NMe2) as a radical, in the gas", "Loss of X from AlH2X as a radical, in the gas", "Loss of NMe2 from Al(NMe2)Z2 as a radical, in the gas", "Loss of NMe2 from Al(NMe2)ₙH₃₋ₙ as a radical, in the gas"], "method": {"program": "The DFT code, in Gaussian basis sets, with all electrons and scalar relativity (X2C).", "structures": "Shapes, conformers and spins were searched with the learned potential OrbMol-v2. The lowest few of each spin were then relaxed in PBE0-D3(BJ), which also gave the harmonic vibrations. That used x2c-TZVPPall on C and H, and the energies' basis on other atoms.", "energies": "Single points on those structures, each with a search for lower electronic states, in x2c-TZVPPall (quadruple zeta from K on) with added diffuse functions, and with no counterpoise correction. Open shells are unrestricted, and so is a singlet where that lowers it. Each species has the spin that is lowest in ωB97M-V, which is the main method. ωB97M(2) is a double hybrid.", "CCSD(T)": "On restricted Hartree–Fock orbitals, in x2c-TZVPPall, plus MP2's change on going to x2c-QZVPPall with added diffuse functions. Hf to Hg instead have cc-pwCVTZ-PP and cc-pwCVQZ-PP, with core potentials. The valence is correlated, with any shells just under it, and the rest is frozen. It isn't extrapolated to a complete basis.", "thermal_terms": "An ideal gas at 1 bar, of rigid rotors with PBE0-D3(BJ)'s unscaled harmonic vibrations. The entropy of modes under about 100 cm⁻¹ is damped by Grimme's formula. Only one conformer counts, so entropies and free energies of floppy molecules are rough. All the methods share these terms, and the spin–orbit shift.", "charges_and_bond_orders": "Intrinsic charges and spin populations come from the DFT code's own form of intrinsic atomic orbitals, and bond orders are Wiberg–Mayer indices in similar orbitals.", "spin_orbit_coupling": "Only degenerate radicals' first-order lowering is counted, from their PBE0 orbitals, or for a free atom from the DFT code's built-in PBE atom."}, "check_against_measurements": "This reaction counts as unchecked, as the check had too few cases like it. On 36 measured main-group bond enthalpies (nearly all to H, halogens or alkyls, and none of them to Ga or In), ωB97M-V is off by a mean of 10 kJ/mol (3.1%), and passes the marks that were set beforehand.", "check_of_the_search": "Of 139 random reactions that were searched again, with 2.5 times the effort and other random starts, 0 of 263 species and 2 of 32 saddles came out over 4 kJ/mol lower. The largest fall in a barrier was 41 kJ/mol (13%). The reaction enthalpies moved by a mean of 0.1 kJ/mol (0.04%). That leaves out 1 whose repeat hadn't ended.", "products_less_reactants": {"enthalpy_at_298_K_kJ_per_mol": {"ωB97M-V": 405.1, "PBE0-D3(BJ)": 378.1, "r²SCAN-D4": 371.0, "ωB97M(2)": 406.6, "CCSD(T)": 403.7}, "agreement": "The 5 values agree on its sign. They span 36 kJ/mol, or 9% of ωB97M-V's.", "its_parts_kJ_per_mol": {"ωB97M-V electronic energy": 421.4, "spin–orbit shift": 0.0, "PBE0-D3(BJ) zero-point energy": -22.2, "heating to 298 K": 5.9}, "PBE0-D3(BJ)_entropy_at_298_K_J_per_mol_K": 180, "ωB97M-V_Gibbs_energy_at_1_bar_kJ_per_mol": {"298 K": 351, "500 K": 316, "700 K": 281}, "D3(BJ)_dispersion's_part_of_PBE0's_value_kJ_per_mol": 7.0}, "the_broken_bond_in_PBE0-D3(BJ)": {"ligand": "NMe2", "distances_Å": {"Al–N": 1.771}, "bond_order": 0.98, "relaxed_force_constant_N_per_m": 389, "ligand's_intrinsic_charge_e": -0.35, "ligand's_Bader_charge_e": -0.79, "electronic_energy_to_part_the_unrelaxed_fragments_kJ_per_mol": 396, "their_relaxation_afterwards_kJ_per_mol": {"the rest": -2, "the ligand": -1}}, "ceilings_on_the_rate": {"method": "A rough ceiling, as no path was searched: the equilibrium constant, times the rate at which the two products would rejoin if every collision of hard spheres 5 Å across did so, and at most kT/h. A barrier to rejoining, a change of spin or the need to line up makes the real rate lower, perhaps by powers of ten. It's the forward rate alone, in the high-pressure limit, so a small molecule at a reactor's pressure can be far slower, and a surface far faster. The rates aren't checked against measurements, and an error of 10 kJ/mol changes one 8-fold at 300 °C. The methods share their entropies, whose error can be tenfold too, and isn't in the spread.", "200 °C": {"log10_of_the_rate_per_s": {"ωB97M-V": -25.4, "PBE0-D3(BJ)": -22.5, "r²SCAN-D4": -21.7, "ωB97M(2)": -25.6, "CCSD(T)": -25.3}, "spread_across_methods_in_powers_of_ten": 3.9, "in_ωB97M-V": {"set_by": "the products' parting", "ΔH_kJ_per_mol": 405, "log10_of_the_prefactor_of_exp(−ΔH/RT)_per_s": 19.2}}, "300 °C": {"log10_of_the_rate_per_s": {"ωB97M-V": -17.7, "PBE0-D3(BJ)": -15.3, "r²SCAN-D4": -14.6, "ωB97M(2)": -17.8, "CCSD(T)": -17.6}, "spread_across_methods_in_powers_of_ten": 3.2, "in_ωB97M-V": {"set_by": "the products' parting", "ΔH_kJ_per_mol": 404, "log10_of_the_prefactor_of_exp(−ΔH/RT)_per_s": 19.1}}, "400 °C": {"log10_of_the_rate_per_s": {"ωB97M-V": -12.3, "PBE0-D3(BJ)": -10.2, "r²SCAN-D4": -9.7, "ωB97M(2)": -12.4, "CCSD(T)": -12.2}, "spread_across_methods_in_powers_of_ten": 2.8, "in_ωB97M-V": {"set_by": "the products' parting", "ΔH_kJ_per_mol": 403, "log10_of_the_prefactor_of_exp(−ΔH/RT)_per_s": 19.0}}}, "species": [{"species": "AlH2(NMe2)", "name": "(dimethylamido)dihydridoaluminium", "formula": "C2H8AlN", "spin": "singlet", "starts_relaxed": {"by the learned potential": 24, "by DFT, until clearly higher": 1}, "in_PBE0-D3(BJ)": {"bonds_to_the_centre": [{"ligand": "H", "count": 2, "distances_Å": {"Al–H": 1.583}, "bond_order": 0.92, "relaxed_force_constant_N_per_m": 213, "ligand's_intrinsic_charge_e": -0.23}, {"ligand": "NMe2", "count": 1, "distances_Å": {"Al–N": 1.771}, "bond_order": 0.98, "relaxed_force_constant_N_per_m": 389, "ligand's_intrinsic_charge_e": -0.35}], "angles_degrees": {"H–Al–H": [125], "H–Al–N": [117]}, "centre's_charge_e": {"intrinsic": 0.81, "Bader": 2.27}, "dipole_moment_D": 0.97, "highest_filled_level_eV": -6.48, "orbital_gap_eV": 5.61, "zero_point_energy_kJ_per_mol": 251.5, "entropy_at_298_K_J_per_mol_K": 313, "strongest_harmonic_infrared_bands_[cm⁻¹,km/mol]": [[585, 179], [768, 242], [1929, 343], [2984, 185], [3018, 92]], "atoms_Å": "Al 0.000 0.000 0.000; H 0.447 -0.211 -1.503; H -1.494 -0.013 0.521; C 1.029 0.481 2.603; N 1.277 0.273 1.197; C 2.683 0.313 0.876; H -0.041 0.446 2.816; H 1.408 1.455 2.938; H 1.520 -0.287 3.216; H 2.841 0.153 -0.192; H 3.129 1.281 1.142; H 3.242 -0.462 1.419"}}, {"species": "AlH2", "name": "aluminium dihydride", "formula": "H2Al", "spin": "doublet", "⟨S²⟩_in_ωB97M-V": 0.751, "starts_relaxed": {"by the learned potential": 8, "by DFT, until clearly higher": 3}, "in_PBE0-D3(BJ)": {"bonds_to_the_centre": [{"ligand": "H", "count": 2, "distances_Å": {"Al–H": 1.601}, "bond_order": 0.94, "relaxed_force_constant_N_per_m": 193, "ligand's_intrinsic_charge_e": -0.22}], "angles_degrees": {"H–Al–H": [118]}, "centre's_charge_e": {"intrinsic": 0.43, "Bader": 1.45}, "centre's_intrinsic_spin_population": 0.88, "dipole_moment_D": 0.42, "highest_filled_level_eV": -5.61, "orbital_gap_eV": 3.4, "zero_point_energy_kJ_per_mol": 26.5, "entropy_at_298_K_J_per_mol_K": 214, "strongest_harmonic_infrared_bands_[cm⁻¹,km/mol]": [[760, 200], [1815, 93], [1857, 324]], "atoms_Å": "Al 0.000 0.000 0.000; H -0.313 0.909 1.281; H 1.532 -0.259 -0.386"}}, {"species": "NMe2", "name": "dimethylaminyl radical", "formula": "C2H6N", "smiles": "C[N]C", "spin": "doublet", "⟨S²⟩_in_ωB97M-V": 0.754}], "run_times": ["search over shapes, conformers and spins, with the learned potential OrbMol-v2, 3 runs (3 to 12 atoms): 11 to 51 s each on 4 vCPUs (AMD EPYC).", "PBE0-D3(BJ) relaxations and vibrations, in the DFT code, 3 runs (3 to 12 atoms): 16 to 71 s each on 4 vCPUs (AMD EPYC).", "single points in four functionals, with PBE0's charges and bond orders, in the DFT code, 3 runs (3 to 12 atoms): 10 to 55 s each on 4 vCPUs (AMD EPYC).", "CCSD(T) in a triple-zeta basis, and MP2 in a quadruple-zeta one, in the DFT code, 2 runs (9 to 12 atoms): 28 to 29 s each on 8 vCPUs (AMD EPYC).", "CCSD(T) in a triple-zeta basis, and MP2 in a quadruple-zeta one, in the DFT code (3 atoms): 10 s on 4 vCPUs (AMD EPYC).", "PBE0-D3(BJ) single points of the two unrelaxed fragments, in the DFT code (3 atoms): 8 s on 4 vCPUs (AMD EPYC)."]}